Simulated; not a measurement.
{"formula": "ScNbO4", "space_group": "P2/c", "property": "point defect", "of": {"defect": "interstitial O"}, "method": {"name": "HSE06 supercell at one k-point, with the atoms relaxed from where r²SCAN left them after a search in PBEsol, and corrected for its size, with r²SCAN's changes of energy in a larger supercell of 240 atoms", "program": "VASP 6.6.1, with our DFT code for the band gap and the permittivities, and pydefect 0.10.1 for the correction", "known_error": "This sort of defect wasn't checked systematically, but donors' levels deeper than 0.1 eV were 0.3 eV from measured ones on average, and anion vacancies' 0.5 eV; those tests had no larger supercell and no relaxation in the hybrid."}, "notes": ["Charges from +2 to −2 were calculated, in a supercell of 96 atoms whose images lie 11.2 Å apart. There, at one mean-value k-point, away from Γ, VASP relaxed 33 defect structures with PBEsol, and then, with r²SCAN, the best at each charge that the defect held. A relaxation stops, often at its first step in the second functional, once it is predicted to gain under 4 meV more in the first or 8 meV in the second, and that gain is counted. One that runs out of steps may have up to 50 meV left. The size correction (after Kumagai and Oba) uses a static permittivity of 19 to 32 by axis.", "Each charge's spin was chosen at a k-point that splits degenerate levels, and in PBEsol unless another came close there, so a higher one may be the true one. Only its likeliest places were calculated, so a lower one may have been missed. Only the nearest neighbours are listed, so longer bonds may be left out.", "The remaining notes are on the crystal's structure and ground state.", "In a wide-gap oxide of Ti, V, Nb, Ta, Mo or W, the gap in r²SCAN is typically 0 to 15% below the measured edge of absorption, by our tests."], "caution": "Some of these results are doubtful; see the notes after them.", "structure": {"cell": {"a": 4.821, "b": 5.689, "c": 5.093, "beta": 91.08}, "sites": [["Sc", "2e", 0, 0.1824, 0.25], ["Nb", "2f", 0.5, 0.6838, 0.25], ["O", "4g", 0.236, 0.1144, 0.5928], ["O", "4g", 0.2815, 0.3937, 0.0621]], "relaxed_in": "r²SCAN", "starting_structure": "a calculated one from the Materials Project"}, "values": {"host_band_gap_eV": 5.21, "stable_charges": null, "transition_levels": [{"charges": "+2/+1", "above_valence_band_eV": 1.11, "below_conduction_band_eV": 4.1}, {"charges": "+1/0", "above_valence_band_eV": 1.26, "below_conduction_band_eV": 3.95}, {"charges": "0/-2", "above_valence_band_eV": 2.65, "below_conduction_band_eV": 2.56}], "capture_of_a_carrier": {"charge_before": 1, "captures": "electron", "zero_phonon_line_eV": 3.95, "relaxation_energy_eV": 1.73, "mean_phonon_energy_meV": null, "huang_rhys_factor": null, "classical_barrier_to_nonradiative_capture_eV": null, "emission_peak_if_radiative_eV": 2.22, "emission_width_at_300_K_eV": 0.89}}, "ground_state": {"method": "r²SCAN", "program": "our DFT code", "energy_above_hull_meV_per_atom": 0, "magnetic_order": "none"}, "notes_on_the_results": {"notes": ["VASP then relaxed the perfect cell and six of the defect's structures in HSE06, on the same lattice. The perfect cell's atoms moved by up to 0.02 Å, which gained 0.12 eV, and the defect's structures were given the same moves beforehand. The valence-band top is the perfect cell's highest level, moved by r²SCAN's step from its k-point to the true top. The gap of 5.21 eV is HSE06's by our DFT code on r²SCAN's structure, plus the 0.08 eV by which relaxing widened it at the cell's k-point.", "The study in r²SCAN has these doubts. A separate search, for the crystal's doping limits, found this defect lower in the first supercell, with a formation energy at the valence-band top of 12.28 eV at a charge of −3. So which charges are stable isn't settled, nor is any level or energy that this undercuts. The hybrid started only from its structures, so a level beside a charge of −3 isn't settled here either.", "With r²SCAN, VASP also relaxed the states that are stable or nearly so in a larger supercell, of 240 atoms whose images lie 15.4 Å apart, and corrected them likewise. That changed their energies by −0.02 eV at +2, −0.04 eV at +1, 0.00 eV at 0, 0.00 eV at −1 and +0.01 eV at −2. HSE06 wasn't run in that cell, and its energies at those charges are given the same changes.", "As the Fermi level rises through the gap, the defect's charge seems to go from +2 to +1, then 0, then −2. (+2/+1) lies 1.11 eV above the valence-band top and 4.10 eV below the conduction-band bottom. (+1/0) lies 1.26 eV above the valence-band top and 3.95 eV below the conduction-band bottom. (0/−2) lies 2.65 eV above the valence-band top and 2.56 eV below the conduction-band bottom. It takes more than one electron at once (negative U), and there the charge −1 lies 0.55 eV higher.", "Counting from the valence-band top, the study from r²SCAN's energies, in HSE06's gap of 5.13 eV on r²SCAN's structure, has (+2/+1) at 0.96 eV; (+1/0) at 1.28 eV; (0/−2) at 2.45 eV.", "At a charge of −2, it has 2 Nb at 2.12 Å, 2 Sc at 2.21 to 2.27 Å and 4 O at 2.21 to 2.50 Å, and one O atom has moved 0.9 Å away from it. At a charge of 0, it has 1 O at 1.43 Å. At a charge of +1, with one unpaired electron and 84% of the atoms' spin on two O, it has 1 O at 1.33 Å. At a charge of +2, it has 2 O at 1.40 to 1.45 Å.", "The defect's own relaxation in HSE06 gained 0.13 eV at +2, 0.08 eV at +1, 0.05 eV at 0, 0.05 eV at −1 and 0.01 eV at −2.", "At a charge of +1 the defect can capture an electron from the conduction-band bottom, which frees 3.95 eV. The atoms then rearrange, by 18.5 amu^½ Å in mass-weighted distance, and give 1.73 eV to phonons, so the emission peaks at 2.22 eV. Of that relaxation, 0.32 eV is the correction for the cell's size, mostly for the ions' polarisation beyond it. The motion and its forces are only those within the cell. An atom moves by 1.5 Å or more, so that distance is too long if a like site lies nearer. By the forces that set off that motion, the phonons' mean energy is 74 meV, and so the Huang–Rhys factor is 23. That makes the band 0.84 eV wide at half its height in the cold, and 0.89 eV at 300 K. The two states' parabolas cross 0.71 eV up, which is the classical barrier to capture without light. Any error in HSE06's gap passes into these energies. One pair of parabolas doesn't describe so long a move, so the phonons' energy, the Huang–Rhys factor and the barrier can't be trusted. In our one test, HSE06 put the emission of C in GaN 0.6 eV too low.", "The charge +1 is stable by only 0.07 eV, which is within this method's error, so it may not be stable at all. In such a compound of Nb, HSE06's gap may be too wide as well as too narrow, and the levels' depths err with it."]}, "run_times": {"this_property": ["Our DFT code, r²SCAN single point (12 atoms, 72 k-points): 7 s on 4 vCPUs (AMD EPYC).", "Our DFT code, HSE06 single point with band energies (12 atoms, 40 k-points, bands at 12 k-points): 70 s on 16 vCPUs (AMD EPYC).", "Our DFT code, r²SCAN single point with band energies (12 atoms, 144 k-points, bands at 4 k-points): 11 s on 4 vCPUs (AMD EPYC).", "Our DFT code, r²SCAN DFPT Γ-point phonons, permittivity and Born charges with their ground state (12 atoms, 72 k-points, further k-points of its own for the field's response): 17 s on 16 vCPUs (AMD EPYC).", "pydefect, finite-size charge corrections, 46 runs: 2 to 4 s each on 4 vCPUs, summing to 1.8 min.", "Its runs, timed or not, include those on the perfect crystal, and the semilocal search for the defect's structures."]}}